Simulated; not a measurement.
{"formula": "Y8MgC4", "space_group": "C2/m", "property": "magnetic moments under pressure", "method": {"name": "r²SCAN, from cells of slightly less and more volume with the shape and atoms relaxed, at 0 K", "program": "dft", "known_error": "In our tests of r²SCAN on three strongly magnetic metals, the net moment's fall with pressure was within 12% of the measured one in two of them, but three times too small in YFe₂, and in 29 crystals whose d ln m/d ln V was 1 or more, another meta-GGA found no magnetic order in half, and typically differed by a factor of two in the rest."}, "notes": ["The remaining notes are on the crystal's structure and ground state.", "r²SCAN can give a metal moments that are too large, or that the real one lacks, and can choose the wrong order."], "caution": "The crystal's structure or ground state is in some doubt; see the notes after the results.", "values": {"log_moment_slope_with_log_volume": 2.69, "hydrostatic_bulk_modulus_GPa": 66.8}, "structure": {"cell": {"a": 17.843, "b": 3.632, "c": 12.295, "beta": 132.29}, "sites": [["Y", "4i", 0.0421, 0, 0.7246], ["Y", "4i", 0.299, 0, 0.9405], ["Y", "4i", 0.3388, 0, 0.6578], ["Y", "4i", 0.3573, 0, 0.4002], ["Mg", "2a", 0, 0, 0], ["C", "4i", 0.1499, 0, 0.4687], ["C", "4i", 0.331, 0, 0.1705]], "relaxed_in": "r²SCAN", "starting_structure": "a calculated one from the Alexandria database"}, "ground_state": {"method": "r²SCAN", "program": "dft", "energy_above_hull_meV_per_atom": 52, "magnetic_order": "ferromagnetic", "kind_of_order_is_decided_in_this_method": false}, "notes_on_the_results": {"notes": ["With 2% less and more volume (steps of 0.02 in ln V), and the shape and atoms relaxed, in the same magnetic order, the pressure changes by +1.38 and −1.29 GPa, which is a bulk modulus of 66.8 GPa. Each 1% of volume changes a by 0.36%, b by 0.28% and c by 0.41%, and the angles too.", "The integral of the spin density's size, which is 0.19 μB per atom, changes by −5.51% when squeezed and by +5.24% when stretched, so d ln m/d ln V is 2.69. The net moment changes by −0.053 and +0.076 μB per formula unit.", "The remaining notes are on the crystal's structure and ground state.", "The magnetic order is undecided, since a rougher run with opposed spins, which are slight within the atomic spheres, ended near or below parallel spins and wasn't followed up."]}, "run_times": {"this_property": ["r²SCAN relaxation in a fixed cell, 9 runs (13 atoms, 320 k-points, spin-polarised): from 56 s (1 step) to 2.0 min (3 steps) on 16 vCPUs (AMD EPYC), summing to 14 min."]}}